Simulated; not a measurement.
{"formula": "ZnIn4Ga", "space_group": "I422", "property": "surface energy and work function", "of": {"face": "(1 1 0)", "terminations": ["2 In, with In at 1.55 Å beneath it as cut", "In, with ZnGa at 0.95 Å beneath it as cut"]}, "method": {"name": "r²SCAN on a slab", "program": "dft", "known_error": "In our r²SCAN tests, work functions were 0.2 eV too low on average and up to 0.7 (37 faces of 16 crystals), and five elements' mean surface energies within 21% of measurement; compounds' are untested."}, "notes": ["The surface stress is rough: in our test on one face of a metal, it went from 0.8 to 1.9 N/m with the mesh and the thickness.", "The cut breaks 18.1 In–In (3.09 to 3.54 Å), 7.2 In–Ga (3.00 Å) and 7.2 Zn–In (3.00 Å) bonds per nm², for the two new faces together.", "The slab's two sides differ, so its energy and stress are their means, and any pair of numbers is in the order of the terminations.", "The slab is bare and stoichiometric. A learned potential (PET-OMat) chose its cut and starting positions, from which r²SCAN relaxed it, with its middle held. A reconstruction may have been missed, and no other thickness was tried."], "values": {"mean_surface_energy_J_per_m2": 0.4, "work_function_eV": [4.05, 4.02], "mean_tensile_surface_stress_averaged_over_directions_N_per_m": 1.0, "outer_atoms_move_out_from_slab_middle_A": [{"In": -0.09}, {"In": -0.09}]}, "structure": {"cell": {"a": 7.047, "c": 5.557}, "sites": [["Zn", "2a", 0, 0, 0], ["In", "8j", 0.1552, 0.6552, 0.25], ["Ga", "2b", 0, 0, 0.5]], "relaxed_in": "r²SCAN", "starting_structure": "a calculated one from the Alexandria database", "slab": {"atoms": 18, "thickness_A": 14.9, "surface_cell": {"a": 5.56, "b": 5.71, "gamma": 60.9}}}, "ground_state": {"method": "r²SCAN", "program": "dft", "energy_above_hull_meV_per_atom": 59, "magnetic_order": "none"}, "notes_on_the_results": {"notes": ["Another cut of this face gives 0.45 J/m², as the mean of its two sides.", "Another cut of this face gives 0.45 J/m²."]}, "run_times": {"this_property": ["The learned potential PET-OMat, first guess at the structure, which DFT may not use (6 atoms): 13 s on 4 vCPUs (AMD EPYC).", "The learned potential PET-OMat, screening and relaxations of candidate slabs, 3 runs (at most 112 atoms): from 54 s (1 face) to 4.8 min (13 faces) on 16 vCPUs (AMD EPYC), summing to 6.6 min.", "r²SCAN relaxation in a fixed cell, 8 runs (cell with vacuum): from 59 s (18 atoms, 49 k-points, 4 steps) to 4.8 min (48 atoms, 30 k-points, 6 steps) on 16 vCPUs, summing to 18 min.", "r²SCAN single point, 13 runs: from 55 s (18 atoms, 100 k-points, cell with vacuum) to 3.7 min (48 atoms, 50 k-points, cell with vacuum) on 16 vCPUs, summing to 25 min.", "r²SCAN single point, 3 runs (6 atoms): from 1.8 min (1,400 k-points) to 2.8 min (1,520 k-points) on 4 vCPUs (Intel Xeon), summing to 6.4 min.", "Together these used 14 vCPU-hours.", "These runs were for 8 cuts of its faces together."]}}